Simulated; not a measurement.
{"formula": "Cs2SrAs2O6", "space_group": "R-3m", "property": "relaxed structure and formation energy", "method": {"name": "r²SCAN", "program": "dft", "known_error": "On oxides and halides in our tests, it missed measured formation enthalpies by 0.07 eV per atom and volumes by 1% on average. Its competing phases and elements may have used any of our builds. Put on one zero, their energies agreed within 0.13 meV per atom in nine of ten, but about one magnetic run in fifty ended in another state."}, "notes": ["A learned potential took the relaxation's first steps, and DFT finished it. No distortion of lower symmetry was looked for, except any that an order of spins or orbitals brings, so the crystal may be unstable against one.", "The hull is built from a list of measured and predicted phases of these elements, in the same method. Most of those were relaxed by a learned potential and then loosely by DFT, which in a few left the potential's cell as it was.", "Our list of phases has no other structure of this formula, so none was compared.", "The gap in r²SCAN is typically 20 to 30% too narrow, by our tests."], "values": {"formation_energy_eV_per_atom": -2.012, "energy_above_hull_meV_per_atom": 22, "cohesive_energy_eV_per_atom": 4.37, "band_gap_eV": 4.12, "gap_is_direct": true, "least_direct_gap_eV": 4.12, "density_g_per_cm3": 4.59, "volume_Å3_per_atom": 19.7, "magnetic_order": "none", "dimensions_of_bonding": 3, "is_polar": false, "nearest_neighbours_Å": {"As–O": 1.69, "Sr–O": 2.49, "Cs–O": 3.22}, "neighbours": {"Cs": "12 O (6 at 3.22, 3 at 3.50 and 3 at 3.74 Å) and 4 As (3 at 3.66 and 1 at 3.85 Å) [3 more As at 4.36 Å]", "Sr": "6 O at 2.49 Å [SrO₆ octahedron]", "As": "3 O at 1.69 Å, 1 As at 2.44 Å and 4 Cs (3 at 3.66 and 1 at 3.85 Å)", "O": "1 As at 1.69 Å, 1 Sr at 2.49 Å and 4 Cs (2 at 3.22, 1 at 3.50 and 1 at 3.74 Å)"}, "lowest_mixture_of_other_formulas": [{"formula": "Cs2SrAs2O7", "space_group": "C2/c", "share_of_atoms": 0.436, "formation_energy_eV_per_atom": -2.058, "structure_is_by_analogy": true}, {"formula": "Cs3AsO4", "space_group": "Pnma", "share_of_atoms": 0.291, "formation_energy_eV_per_atom": -1.858, "structure_is_from": "the Materials Project"}, {"formula": "Sr3(AsO4)2", "space_group": "R-3m", "share_of_atoms": 0.236, "formation_energy_eV_per_atom": -2.519, "structure_is_from": "the Materials Project"}, {"formula": "As", "share_of_atoms": 0.036}], "energy_above_that_mixture_meV_per_atom": 22}, "structure": {"cell": {"a": 6.343, "c": 18.659}, "sites": [["Cs", "6c", 0, 0, 0.2283], ["Sr", "3a", 0, 0, 0], ["As", "6c", 0, 0, 0.4347], ["O", "18h", 0.1473, 0.8527, 0.5907]], "relaxed_in": "r²SCAN", "before_relaxation": {"source": "a calculated one from the Alexandria database", "space_group": "C2/m", "cell": {"a": 11.141, "b": 6.405, "c": 7.405, "beta": 120.95}, "sites": [["Cs", "4i", 0.2234, 0, 0.688], ["Sr", "2a", 0, 0, 0], ["As", "4i", 0.4408, 0, 0.3037], ["O", "4i", 0.2637, 0, 0.2069], ["O", "8j", 0.004, 0.2767, 0.7613]]}}, "notes_on_the_results": {"notes": ["The crystal's relaxation began in space group C2/m with 11 atoms in the primitive cell, and ended within 0.03 Å of the higher symmetry of space group R-3m.", "Through its 6 O, Sr shares corners with 6 As. Through its 3 O, As shares corners with 3 Sr. That count leaves out Cs.", "The formation energy is relative to bcc Cs, fcc Sr (ferromagnetic in r²SCAN, unlike the real metal; the moments lower that metal by about 8 meV per Sr atom), black As (not its usual form) and O₂ molecules.", "No moments survive from a start with parallel spins.", "The band gap is direct, at the zone-boundary point k = (0, 0, 1.5). Here k is in the reciprocal axes of the conventional cell."]}, "run_times": {"relaxation_and_ground_state": ["The learned potential PET-MAD, first guess at the structure, which DFT may not use (11 atoms): 6 s on 4 vCPUs (AMD EPYC).", "r²SCAN single point (11 atoms, 48 k-points, spin-polarised): 13 s on 4 vCPUs (Intel Xeon).", "r²SCAN relaxation (11 atoms, 48 k-points, 14 steps): 46 s on 4 vCPUs (Intel Xeon).", "r²SCAN relaxation (11 atoms, 180 k-points, 2 steps): 15 s on 16 vCPUs (Intel Xeon).", "r²SCAN single point with band energies (11 atoms, 48 k-points, bands at 109 k-points): 11 s on 16 vCPUs (Intel Xeon).", "r²SCAN single point with band energies (11 atoms, 48 k-points, bands at 17 k-points): 12 s on 4 vCPUs (Intel Xeon).", "Together these used 12 vCPU-minutes."]}}